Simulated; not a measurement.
{"formula": "MnIn2Ti2S6", "space_group": "C2/m", "property": "magnetocrystalline anisotropy and orbital moments", "method": {"name": "r²SCAN with spin–orbit coupling, by second variation with a local stand-in for r²SCAN's exchange–correlation kernel in the spins' response", "program": "dft", "known_error": "On 20 ferromagnetic metals in our tests, given their measured structures and orders, it had the measured easy direction for 15 and the anisotropy constant within a factor of two for 10, but another order can reverse its sign."}, "notes": ["These values belong to the calculated collinear order, which may well not be the real one, and another order would have others.", "The finest k-mesh has 1,440 points, with 135 empty bands and a smearing of 0.1 eV.", "The remaining notes are on the crystal's structure and ground state.", "r²SCAN can give a metal moments that are too large, or that the real one lacks, and can choose the wrong order."], "caution": "The crystal's structure or ground state is in some doubt; see the notes after the results.", "structure": {"cell": {"a": 6.159, "b": 10.711, "c": 7.454, "beta": 105.29}, "sites": [["Mn", "2a", 0, 0, 0], ["In", "4h", 0, 0.1624, 0.5], ["Ti", "4g", 0, 0.3332, 0], ["S", "4i", 0.2831, 0, 0.809], ["S", "8j", 0.2349, 0.1745, 0.1947]], "relaxed_in": "r²SCAN", "starting_structure": "a calculated one from the Alexandria database"}, "values": {"anisotropy_constant_MJ_per_m3": null}, "ground_state": {"method": "r²SCAN", "program": "dft", "energy_above_hull_meV_per_atom": 100, "magnetic_order": "ferromagnetic", "kind_of_order_is_decided_in_this_method": false}, "notes_on_the_results": {"notes": ["None of the figures below is given as a value, since r²SCAN opens a gap that the crystal lacks in its ground state.", "Spin–orbit coupling is added to the collinear state by second variation. In r²SCAN the spin moments within atomic spheres are Mn 4.20, Ti 0.15 μB. The net spin moment gives μ₀M = 0.25 T. Without spin–orbit coupling, and on a rough k-mesh, the gap is about 0.1 eV, though the ground state's bands touch or overlap between its points.", "The easiest direction comes out as b. Spins along [1 0 0.18] cost 0.0106 meV per magnetic atom more, and along [0.06 0 1], the hardest, 0.0699. The barrier between the first two is K = 0.0072 MJ/m³, to within about 0.0004 from the k-points and their smearing.", "Orbital moments within atomic spheres, in second variation, with the spins along b and then along [1 0 0.18], and positive where parallel to the atom's spin: Ti −0.003 and −0.003 μB.", "The remaining notes are on the crystal's structure and ground state.", "The magnetic order is undecided, since the lowest states are too close to rank with confidence.", "The ground state's bands, in r²SCAN, touch or overlap only slightly, and that functional can close a real gap."]}, "run_times": {"this_property": ["r²SCAN single point with force-theorem magnetic anisotropy, 2 runs (11 atoms, 180 k-points, spin-polarised): 50 s and 14 min (1,440-point k-mesh for the non-self-consistent bands) on 16 vCPUs (AMD EPYC).", "pymatgen, Ewald sums of magnetic dipoles: 1 s on 4 vCPUs (Intel Xeon).", "Together these used 3.8 vCPU-hours."]}}